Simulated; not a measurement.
{"formula": "CaIn2Te4", "space_group": "Cccm", "property": "electric field gradients and quadrupole couplings", "method": {"name": "r²SCAN+rVV10", "program": "dft", "known_error": "In our tests on 74 crystals, 83 quadrupole couplings of various elements lay typically 10% from the measured ones, and within 25% four times in five, though small ones can be far off."}, "notes": ["The gradients are for atoms at rest. Vzz is the tensor's principal value of largest size. A coupling is the size of eQVzz/h, for the isotope's tabulated quadrupole moment Q (Stone, IAEA, INDC(NDS)-0833, 2021). A site's number counts its element's sites in the structure's order.", "Spin–orbit coupling is left out, which can move the gradients at and beside In and Te. In our tests it moved some heavy elements' by next to nothing, and Bi's in Bi₂Se₃ by over half.", "The remaining notes are on the crystal's structure and ground state.", "Without spin–orbit coupling, a narrow gap in r²SCAN+rVV10 of a compound of Sb, Te, Hg or Tl can be too wide as well as too narrow."], "caution": "Some of these results are doubtful; see the notes after them.", "values": {"sites": {"Ca": {"Vzz_1e21_V_per_m2": -0.94, "asymmetry": 0.39, "isotope": "43Ca", "quadrupole_coupling_size_MHz": 0.932, "highest_NQR_line_MHz": 0.197}, "In": {"Vzz_1e21_V_per_m2": -4.42, "asymmetry": 0.86, "Vzz_axis": "at 17° to its shortest bond (to Te)", "isotope": "115In", "quadrupole_coupling_size_MHz": 82.5, "highest_NQR_line_MHz": 12.9}, "Te1": {"Vzz_1e21_V_per_m2": -32.6, "asymmetry": 0.27}, "Te2": {"Vzz_1e21_V_per_m2": -32.5, "asymmetry": 0.59}}}, "structure": {"cell": {"a": 7.168, "b": 11.482, "c": 11.538}, "sites": [["Ca", "4a", 0, 0, 0.25], ["In", "8l", 0.0032, 0.2699, 0], ["Te", "8k", 0.25, 0.25, 0.1885], ["Te", "8l", 0.2207, 0.9365, 0]], "relaxed_in": "r²SCAN+rVV10", "starting_structure": "a calculated one from the Alexandria database"}, "ground_state": {"method": "r²SCAN+rVV10", "program": "dft", "energy_above_hull_meV_per_atom": 33, "magnetic_order": "none"}, "notes_on_the_results": {"notes": ["By Löwdin's projections, In's p orbital along the axis of Vzz holds 0.58 electrons, and the two across it 0.58 each on average. These counts move charge from anions to cations, so they compare only between sites with like neighbours, and to about 0.03 electron. In our tests an imbalance of under 0.2 electron followed the gradient poorly.", "Where the asymmetry is near 1, Vzz's sign and axis say little.", "The remaining notes are on the crystal's structure and ground state.", "Learned potentials relaxed some other structures of this formula and put them higher, and DFT didn't calculate them, so one may still be lower."]}, "run_times": {"this_property": ["r²SCAN+rVV10 single point with electric field gradients (14 atoms, 96 k-points): 12 s on 16 vCPUs (AMD EPYC).", "r²SCAN+rVV10 single point (14 atoms, 96 k-points): 15 s on 16 vCPUs (AMD EPYC).", "Together these used 7.2 vCPU-minutes."]}}